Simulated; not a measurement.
{"formula": "Ba5Bi2O10", "space_group": "Cc", "property": "point defect", "of": {"defect": "interstitial H"}, "method": {"name": "HSE06 supercell at one k-point, with the atoms held where r²SCAN left them after a search in PBEsol, and corrected for its size", "program": "VASP 6.6.1, with our DFT code for the band gap and the permittivities, and pydefect 0.10.1 for the correction"}, "notes": ["Charges from +1 to −1 were calculated, in a supercell of 102 atoms whose images lie 10.8 Å apart. There, at one mean-value k-point, away from Γ, VASP relaxed eleven defect structures with PBEsol, and then, with r²SCAN, the best at each charge that the defect held. A relaxation stops, often at its first step in the second functional, once it is predicted to gain under 4 meV more in the first or 8 meV in the second, and that gain is counted. One that runs out of steps may have up to 50 meV left. The size correction (after Kumagai and Oba) uses a static permittivity of 18 to 23 by axis.", "Only its likeliest places were calculated, so a lower one may have been missed. Only the nearest neighbours are listed, so longer bonds may be left out.", "In such a compound of Bi, HSE06's gap may be too wide as well as too narrow, and the levels' depths err with it.", "The remaining notes are on the crystal's structure and ground state.", "The gap in r²SCAN is typically 20 to 30% too narrow, by our tests."], "caution": "Some of these results are doubtful; see the notes after them.", "structure": {"cell": {"a": 6.254, "b": 10.869, "c": 18.474, "beta": 88.55}, "sites": [["Ba", "4a", 0, 0.0088, 0], ["Ba", "4a", 0.0223, 0.0145, 0.7442], ["Ba", "4a", 0.0226, 0.3175, 0.8951], ["Ba", "4a", 0.0475, 0.3409, 0.3507], ["Ba", "4a", 0.505, 0.1685, 0.6235], ["Bi", "4a", 0.0241, 0.3473, 0.7042], ["Bi", "4a", 0.4951, 0.1716, 0.0416], ["O", "4a", 0.0899, 0.4811, 0.2439], ["O", "4a", 0.182, 0.2136, 0.4779], ["O", "4a", 0.2532, 0.3829, 0.6112], ["O", "4a", 0.2119, 0.2353, 0.0032], ["O", "4a", 0.2562, 0.2541, 0.7586], ["O", "4a", 0.2699, 0.1843, 0.2745], ["O", "4a", 0.3157, 0.067, 0.1256], ["O", "4a", 0.4463, 0.4184, 0.3729], ["O", "4a", 0.5182, 0.0174, 0.9781], ["O", "4a", 0.4655, 0.3077, 0.132]], "relaxed_in": "r²SCAN", "starting_structure": "a guess, made by putting other elements into another crystal's structure, and relaxing or resizing it with learned potentials"}, "values": {"host_band_gap_eV": 2.79, "stable_charges": null, "transition_levels": [{"charges": "+1/-1", "above_valence_band_eV": null, "below_conduction_band_eV": null}]}, "ground_state": {"method": "r²SCAN", "program": "our DFT code", "energy_above_hull_meV_per_atom": 5, "magnetic_order": "none"}, "notes_on_the_results": {"notes": ["VASP then ran HSE06 on three of the defect's structures and on the perfect cell, with the atoms held. Those are the states that were stable in r²SCAN or might become so, and the hybrid hasn't tested any other charge. The valence-band top is the perfect cell's highest level, moved by r²SCAN's step from its k-point to the true top, and the gap of 2.8 eV is HSE06's by our DFT code. These values leave out spin–orbit coupling, which widens the ground state's gap by 0.02 eV.", "As the Fermi level rises through the gap, the defect's charge seems to go from +1 to −1. (+1/−1) isn't settled: at a charge of 0, the search for a trapped electron found only one that has at most a quarter of its orbital on any one atom, and whose depth this method can't give. Such a carrier can still be a small polaron that one atom shares with its neighbours. By r²SCAN or r²SCAN+rVV10, with the self-interaction taken out, most that we examined had over two thirds of their orbital on seven atoms. Whatever that state's energy, the charges +1 and −1 cross 1.99 eV above the valence-band top and 0.80 eV below the conduction-band bottom, so the donor level is at least that deep. The charge of −1 may not be stable at all, since the state at a charge of 0 may lie lower.", "Counting from the valence-band top, the study from r²SCAN's energies, in the same gap, has (+1/−1) unsettled at 2.09 eV.", "At a charge of +1, it has 1 O at 0.99 Å. At a charge of −1, it has 1 O at 0.99 Å.", "In r²SCAN the lowest state at a charge of −1 came from the proton's own structure, and lies 0.58 eV below the best from the other starting structures. From +1 to that state the H stays bonded to O, and one Bi–O bond lengthens from 2.21 to 2.78 Å.", "The remaining notes are on the crystal's structure and ground state.", "The crystal's relaxation moved far from the starting structure."], "on_the_method": {"known_error": "This sort of defect wasn't checked systematically, but donors' levels deeper than 0.1 eV were 0.3 eV from measured ones on average, and anion vacancies' 0.5 eV."}}, "run_times": {"this_property": ["Our DFT code, r²SCAN single point (34 atoms, 16 k-points): 43 s on 4 vCPUs (Intel Xeon).", "Our DFT code, HSE06 single point with band energies (34 atoms, 16 k-points, bands at 1 k-point): 4.3 min on 32 vCPUs (Intel Xeon).", "Our DFT code, r²SCAN single point with band energies (34 atoms, 30 k-points, bands at 4 k-points): 26 s on 16 vCPUs (Intel Xeon).", "Our DFT code, r²SCAN DFPT Γ-point phonons, permittivity and Born charges with their ground state (34 atoms, 30 k-points, further k-points of its own for the field's response): 3.1 min on 16 vCPUs (AMD EPYC).", "pydefect, finite-size charge corrections, 19 runs: 2 to 5 s each on 4 vCPUs, summing to 66 s.", "Its runs, timed or not, include those on the perfect crystal, and the semilocal search for the defect's structures."]}}